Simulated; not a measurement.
{"formula": "Rb2CaCdBr6", "space_group": "P2_1/c", "property": "effective masses", "method": {"name": "r²SCAN+rVV10 without spin–orbit coupling or phonons, as the bare bands' conductivity masses, averaged over each edge's carriers at 300 K", "program": "The DFT code and BoltzTraP2 26.3.1", "known_error": "We have no test on bands as narrow as its holes', whose masses depend strongly on the functional, and whose real carriers often hop as small polarons, while in our tests the electrons' masses of 12 semiconductors were 8% off HSE06's."}, "notes": ["A carrier's mass is the harmonic mean over directions.", "The distance to the next band is the least at one k-point, among the states within 0.1 eV of the edge.", "Spin–orbit coupling splits a degenerate valence top, and can make the holes' density-of-states mass lighter.", "Coordinates of k are in the reciprocal axes of the conventional cell.", "The remaining notes are on the crystal's structure and ground state.", "The gap of a halide in r²SCAN+rVV10 is typically 25 to 35% too narrow, by our tests."], "caution": "Some of these results are doubtful; see the notes after them.", "values": {"electron_mass_mₑ": 0.48, "electron_masses_by_direction_mₑ": {"normal to the ab plane": 0.46, "along b": 0.46, "along a": 0.54}, "electron_density_of_states_mass_mₑ": 0.46, "effective_density_of_conduction_states_at_300_K_per_cm3": 7.9e+18, "conduction_bottom_at": "Γ", "distance_to_the_next_conduction_band_eV": 0.29, "hole_mass_mₑ": 5.4, "hole_masses_by_direction_mₑ": {"at 9° from the normal to the ab plane": 4.6, "along b": 5.8, "at 9° from a": 6.0}, "hole_density_of_states_mass_mₑ": 11, "effective_density_of_valence_states_at_300_K_per_cm3": 9e+20, "valence_top_at": "zone-boundary point k = (0.5, 0.5, −0.5)", "distance_to_the_next_valence_band_eV": 0.0}, "structure": {"cell": {"a": 7.579, "b": 7.88, "c": 13.331, "beta": 124.41}, "sites": [["Rb", "4e", 0.2729, 0.068, 0.7511], ["Ca", "2a", 0, 0, 0], ["Cd", "2d", 0.5, 0, 0.5], ["Br", "4e", 0.1786, 0.0062, 0.2546], ["Br", "4e", 0.2385, 0.6949, 0.0378], ["Br", "4e", 0.3458, 0.204, 0.0378]], "relaxed_in": "r²SCAN+rVV10", "starting_structure": "a calculated one from the Alexandria database"}, "ground_state": {"method": "r²SCAN+rVV10", "program": "dft", "energy_above_hull_meV_per_atom": 20, "magnetic_order": "none"}, "notes_on_the_results": {"notes": ["Two bands meet at the valence top, to within 5 meV.", "HSE06 puts the valence top at zone-boundary point k = (0, 0.5, 0.5), so the holes' masses may differ from these."]}, "run_times": {"this_property": ["r²SCAN+rVV10 single point with band energies, 5 runs (20 atoms, 18 k-points): from 27 s (bands at 32 k-points) to 87 s (bands at 320 k-points) on 16 vCPUs (Intel Xeon), summing to 3.7 min.", "r²SCAN+rVV10 single point with band energies (20 atoms, 18 k-points, bands at 1 k-point): 7 s on 4 vCPUs (AMD EPYC).", "BoltzTraP2, band interpolation and Boltzmann transport (20 atoms, 16 bands, 477 irreducible k-points): 10 s on 4 vCPUs (Intel Xeon).", "Together these used 60 vCPU-minutes."]}}